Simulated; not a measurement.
{"series": "AlN with 24 Sc on cation sites, in a cell of 48 formula units, as a film", "what_changes": "the strain", "about": "These values are gathered from the members' own records, and the series may have further members that aren't given here. A pair of members is compared in the methods that have both. The methods disagree on it if two put it in opposite orders, each by more than any stated margin, and it's otherwise too close to tell if one is within that margin. Signs are counted likewise. A percentage is null where the mean size is within the margin. Agreement between methods doesn't show that they're right.", "quantities": [{"quantity": "the wurtzite phase's gap, in eV", "methods_and_checks": ["DFT, from structures that the learned potential PET-MAD proposed. Each semilocal functional has its own relaxations, and any other method is a single point on those of r²SCAN+rVV10. A film is a bulk cell, strained from its own composition's stress-free wurtzite phase. The gap counts a defect's level. The nearest checks against measurements follow. The HSE06 gap, against AlScN, AlBN, AlYN and ZnMgO films: 12% off on 13 values (mark 10%); the changes are 39% off; 7 of 8 go the right way. This missed our marks."], "members": [{"member": "-3%", "note": "The wurtzite phase isn't kept in PBEsol and LDA.", "r²SCAN+rVV10": 3.61, "r²SCAN": 3.64, "HSE06": 4.52}, {"member": "-2%", "note": "The wurtzite phase isn't kept in PBEsol and LDA.", "r²SCAN+rVV10": 3.53, "r²SCAN": 3.6, "HSE06": 4.4}, {"member": "-1%", "note": "The wurtzite phase isn't kept in PBEsol and LDA.", "r²SCAN+rVV10": 3.23, "r²SCAN": 3.42, "HSE06": 4.07}, {"member": "0%", "note": "The wurtzite phase isn't kept in PBEsol and LDA.", "r²SCAN+rVV10": 2.78, "r²SCAN": 3.04, "HSE06": 3.6}, {"member": "1%", "note": "The wurtzite phase isn't kept in PBEsol and LDA.", "r²SCAN+rVV10": 2.3, "r²SCAN": 2.57, "HSE06": 3.1}, {"member": "2%", "note": "The wurtzite phase isn't kept in PBEsol and LDA.", "r²SCAN+rVV10": 1.9, "r²SCAN": 2.13, "HSE06": 2.7}, {"member": "3%", "note": "No value, as the wurtzite phase had 2 of its 24 columns turn over."}], "agreement": {"margin": 0.03, "all methods": {"on_each_member's_sign": {"agree": 6, "disagree": 0}, "on_each_pair's_order": {"agree": 15, "disagree": 0}}, "r²SCAN against r²SCAN+rVV10": {"on_each_member's_sign": {"agree": 6, "disagree": 0}, "on_each_pair's_order": {"agree": 15, "disagree": 0}, "mean_difference": 0.175, "mean_absolute_difference_as_percent_of_the_mean_size": 6.1, "mean_absolute_difference_in_changes_between_members_as_percent_of_their_mean_size": 14.3}, "HSE06 against r²SCAN+rVV10": {"on_each_member's_sign": {"agree": 6, "disagree": 0}, "on_each_pair's_order": {"agree": 15, "disagree": 0}, "mean_difference": 0.84, "mean_absolute_difference_as_percent_of_the_mean_size": 29.0, "mean_absolute_difference_in_changes_between_members_as_percent_of_their_mean_size": 6.1}}}, {"quantity": "the barrier to uniform reversal by the layered hexagonal structure, in meV per formula unit", "methods_and_checks": ["DFT, from structures that the learned potential PET-MAD proposed. Each semilocal functional has its own relaxations, and any other method is a single point on those of r²SCAN+rVV10. A film is a bulk cell, strained from its own composition's stress-free wurtzite phase. A barrier is its top over the starting state, so it leaves out the larger climb from any lower structure on the way. Barriers have no measured values. The nearest checks against measurements follow, for r²SCAN+rVV10. The steepest slope of a uniform reversal's energy against its polarisation, in stress-free cells, against alloy films' coercive fields: 4.0 times as large on 9 values (mark 50%). This missed our marks. In clamped AlScN it's 6 times. Films switch by nuclei and moving walls. That slope's relative changes, against those of coercive fields: the changes are 39% off; 12 of 14 go the right way. This met our marks."], "members": [{"member": "-3%", "note": "The wurtzite phase isn't kept in PBEsol and LDA.", "r²SCAN+rVV10": 249.6, "r²SCAN": 284.7, "HSE06": 250.3}, {"member": "-2%", "note": "The wurtzite phase isn't kept in PBEsol and LDA.", "r²SCAN+rVV10": 181.4, "r²SCAN": 213.3, "HSE06": 181.8}, {"member": "-1%", "note": "The wurtzite phase isn't kept in PBEsol and LDA.", "r²SCAN+rVV10": 123.6, "r²SCAN": 151.7, "HSE06": 123.9}, {"member": "0%", "note": "The wurtzite phase isn't kept in PBEsol and LDA.", "r²SCAN+rVV10": 76.8, "r²SCAN": 100.6, "HSE06": 77.0}, {"member": "1%", "note": "The wurtzite phase isn't kept in PBEsol and LDA.", "r²SCAN+rVV10": 40.7, "r²SCAN": 59.7, "HSE06": 40.9}, {"member": "2%", "note": "The wurtzite phase isn't kept in PBEsol and LDA.", "r²SCAN+rVV10": 14.2, "r²SCAN": 28.5, "HSE06": 14.6}, {"member": "3%", "note": "No value, as the wurtzite phase had 2 of its 24 columns turn over."}], "agreement": {"margin": 2.0, "all methods": {"on_each_member's_sign": {"agree": 6, "disagree": 0}, "on_each_pair's_order": {"agree": 15, "disagree": 0}}, "r²SCAN against r²SCAN+rVV10": {"on_each_member's_sign": {"agree": 6, "disagree": 0}, "on_each_pair's_order": {"agree": 15, "disagree": 0}, "mean_difference": 25.4, "mean_absolute_difference_as_percent_of_the_mean_size": 22.2, "mean_absolute_difference_in_changes_between_members_as_percent_of_their_mean_size": 8.9}, "HSE06 against r²SCAN+rVV10": {"on_each_member's_sign": {"agree": 6, "disagree": 0}, "on_each_pair's_order": {"agree": 15, "disagree": 0}, "mean_difference": 0.367, "mean_absolute_difference_as_percent_of_the_mean_size": 0.3, "mean_absolute_difference_in_changes_between_members_as_percent_of_their_mean_size": 0.2}}}, {"quantity": "the barrier on the lowest free path found, in meV per formula unit", "methods_and_checks": ["DFT, from structures that the learned potential PET-MAD proposed. Each semilocal functional has its own relaxations, and any other method is a single point on those of r²SCAN+rVV10. A film is a bulk cell, strained from its own composition's stress-free wurtzite phase. A barrier is its top over the starting state, so it leaves out the larger climb from any lower structure on the way. On a free path the rows of atoms needn't reverse in step, so its barrier depends on the cell's size. The main method is r²SCAN+rVV10. The other methods have only the saddle that is highest in the main one. Barriers have no measured values. The nearest checks against measurements follow, for r²SCAN+rVV10. The steepest slope of a uniform reversal's energy against its polarisation, in stress-free cells, against alloy films' coercive fields: 4.0 times as large on 9 values (mark 50%). This missed our marks. In clamped AlScN it's 6 times. Films switch by nuclei and moving walls. That slope's relative changes, against those of coercive fields: the changes are 39% off; 12 of 14 go the right way. This met our marks."], "members": [{"member": "-3%", "note": "The wurtzite phase isn't kept in PBEsol and LDA.", "r²SCAN+rVV10": 64.9, "r²SCAN": 62.8, "HSE06": 59.9}, {"member": "-2%", "note": "The wurtzite phase isn't kept in PBEsol and LDA.", "r²SCAN+rVV10": 58.8, "r²SCAN": 58.6, "HSE06": 55.0}, {"member": "-1%", "note": "The wurtzite phase isn't kept in PBEsol and LDA.", "r²SCAN+rVV10": 49.6, "r²SCAN": 51.9, "HSE06": 47.3}, {"member": "0%", "note": "The wurtzite phase isn't kept in PBEsol and LDA.", "r²SCAN+rVV10": 37.8, "r²SCAN": 42.4, "HSE06": 36.4}, {"member": "1%", "note": "The wurtzite phase isn't kept in PBEsol and LDA.", "r²SCAN+rVV10": 25.6, "r²SCAN": 30.9, "HSE06": 24.8}, {"member": "2%", "note": "The wurtzite phase isn't kept in PBEsol and LDA.", "r²SCAN+rVV10": 10.3, "r²SCAN": 17.7, "HSE06": 10.4}, {"member": "3%", "note": "No value, as the wurtzite phase had 2 of its 24 columns turn over."}], "agreement": {"margin": 2.0, "all methods": {"on_each_member's_sign": {"agree": 6, "disagree": 0}, "on_each_pair's_order": {"agree": 15, "disagree": 0}}, "r²SCAN against r²SCAN+rVV10": {"on_each_member's_sign": {"agree": 6, "disagree": 0}, "on_each_pair's_order": {"agree": 15, "disagree": 0}, "mean_difference": 2.88, "mean_absolute_difference_as_percent_of_the_mean_size": 8.9, "mean_absolute_difference_in_changes_between_members_as_percent_of_their_mean_size": 17.2}, "HSE06 against r²SCAN+rVV10": {"on_each_member's_sign": {"agree": 6, "disagree": 0}, "on_each_pair's_order": {"agree": 15, "disagree": 0}, "mean_difference": -2.2, "mean_absolute_difference_as_percent_of_the_mean_size": 5.4, "mean_absolute_difference_in_changes_between_members_as_percent_of_their_mean_size": 9.2}}}, {"quantity": "the polarisation that reverses by the layered hexagonal structure, in μC/cm²", "methods_and_checks": ["DFT, from structures that the learned potential PET-MAD proposed. Each semilocal functional has its own relaxations, and any other method is a single point on those of r²SCAN+rVV10. A film is a bulk cell, strained from its own composition's stress-free wurtzite phase. The nearest checks against measurements follow, for r²SCAN+rVV10. The polarisation, against the remanent one of AlScN, AlBN, AlYN, AlGdN, GaScN and ZnMgO films: 7% off on 15 values (mark 10%); the changes are 37% off; 6 of 6 go the right way. This met our marks."], "members": [{"member": "-3%", "note": "The wurtzite phase isn't kept in PBEsol and LDA.", "r²SCAN+rVV10": 110.0, "r²SCAN": 112.9}, {"member": "-2%", "note": "The wurtzite phase isn't kept in PBEsol and LDA.", "r²SCAN+rVV10": 101.8, "r²SCAN": 105.4}, {"member": "-1%", "note": "The wurtzite phase isn't kept in PBEsol and LDA.", "r²SCAN+rVV10": 91.9, "r²SCAN": 96.8}, {"member": "0%", "note": "The wurtzite phase isn't kept in PBEsol and LDA.", "r²SCAN+rVV10": 80.2, "r²SCAN": 86.4}, {"member": "1%", "note": "The wurtzite phase isn't kept in PBEsol and LDA.", "r²SCAN+rVV10": 66.8, "r²SCAN": 74.1}, {"member": "2%", "note": "The wurtzite phase isn't kept in PBEsol and LDA.", "r²SCAN+rVV10": 51.7, "r²SCAN": 60.6}, {"member": "3%", "note": "No value, as the wurtzite phase had 2 of its 24 columns turn over."}], "agreement": {"margin": 0.3, "r²SCAN against r²SCAN+rVV10": {"on_each_member's_sign": {"agree": 6, "disagree": 0}, "on_each_pair's_order": {"agree": 15, "disagree": 0}, "mean_difference": 5.63, "mean_absolute_difference_as_percent_of_the_mean_size": 6.7, "mean_absolute_difference_in_changes_between_members_as_percent_of_their_mean_size": 10.4}}}]}